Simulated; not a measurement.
{"title": "A matched pair for the selective deposition of Mo: Mo(PhEt)₂, with SiMe₂(NMe₂)₂ as the inhibitor, on Mo(110) and on Si₃N₄", "precursor": "Mo(PhEt)₂ [bis(ethylbenzene)molybdenum]", "inhibitor": "SiMe₂(NMe₂)₂ [bis(dimethylamino)dimethylsilane]", "co-reactant": "H₂ [hydrogen]", "series": ["Selective deposition: each precursor, after SiMe₂(NMe₂)₂ [bis(dimethylamino)dimethylsilane], on two surfaces. The first is bare Mo(110), and the second is amorphous Si₃N₄ with 4.3 NH₂ and 4.3 NH per nm²", "Selective deposition: Mo(PhEt)₂ [bis(ethylbenzene)molybdenum], after each inhibitor, on two surfaces. The first is bare Mo(110), and the second is amorphous Si₃N₄ with 4.3 NH₂ and 4.3 NH per nm²"], "method": "Plane-wave PAW DFT, on periodic slabs. Learned potentials quenched any glass and proposed the poses and paths, and r²SCAN+rVV10 refined the lowest, so it gives the structures, bond lengths and charges. The other functionals' energies are single points on those structures, with hybrids only where the slab has a gap. A lower pose or path may exist, and only a few sorts of first reaction were searched. On a layer those were up to three sorts at what is left of the surface, and one attack on the inhibitor.", "known_errors": "Such calculations failed our test of whether they predict a measured selectivity. A kinetic rule, which we fixed beforehand, turned their energies into a call of growth on one surface, on the other, or with no selectivity. It was right for 22 of 50 published cases (44%), where always saying “no selectivity” is right for 25. Of the 25 selective cases it got 6 and had 3 backwards, and it called 9 of the other 25 selective. Where all the functionals agreed it was right for 19 of 38. On 24 further cases it got 11, as does that same guess. This tests the slabs, the energies and that rule together, and says nothing of any one energy's accuracy. The simpler comparisons of rates that are given here weren't tested themselves, and neither they nor the methods' agreement should be read as a forecast of whether or where a film grows. Each surface is one small, ideal patch, which is taken to stay as it is. A rate is that of the most reactive site that was found, however scarce, so a face with few such sites can seem as reactive as one with many. Steps, grain boundaries, dirt, later reactions, the precursor's decomposition in the gas and the growth of nuclei are left out, so a ratio of first steps' rates isn't a film's selectivity. This method's transition states missed our check against measurements: r²SCAN+rVV10 put 18 of 19, mostly of small molecules on silicon and metals, lower against the gas than experiments do, and was off by 0.38 eV on average (76% of their mean size, or 3.7 decades in a rate at 250 °C), and rev-vdW-DF2 by 0.30 eV (59%). A second check judged r²SCAN+rVV10's mean errors by pass marks that we fixed beforehand. Its measurements are mostly of small molecules, and its desorptions mostly of weakly bound ones, near 200 K. The 55 free-energy barriers to desorption from metals were 22% off, mostly too high, which passes, but is no better than guessing one value for all (rev-vdW-DF2 was 30% off, mostly too low, and misses). Without Au and Ag r²SCAN+rVV10's error is 32%, which would miss. The 31 on bare oxides and graphite were 18% off, which passes (rev-vdW-DF2 was 29% off, and misses). The 20 prefactors of desorption were 1.5 decades off, mostly too high, which only just passes, but is no better than guessing one value for all. The 16 free-energy barriers to a first reaction on metals were 26% off, mostly too low, which misses (rev-vdW-DF2 was 26% off, mostly too low, and misses). The 14 free-energy barriers to a layer's decomposition on metals were 51% off, mostly too high, which misses, and is no better than guessing one value for all (rev-vdW-DF2 was 50% off, and misses). The worst was four times too high, in a perfect layer that left its fragments no free site, and 3 more layers gave no value. The 10 chances that a precursor reacts at a collision were 4.2 decades off, too high in 8, which misses, and is no better than guessing one value for all (rev-vdW-DF2 was 4.0 decades off, too high in 8, and misses). About half of those references are our estimates from the dose that saturates a face, whereas the calculation is for its best site. The 12 chances that H₂ or CH₄ reacts at a collision with a metal were 1.6 decades off, too high in 12, which passes (rev-vdW-DF2 was 1.0 decades off, too high in 10, and passes). The 43 full layers' densities were 27% off, which misses. On metals the outcome was right for 42 of 43 molecules that react on heating, and 18 of 27 that leave whole, which misses. Another 5 of its slowest cases hadn't ended. No rate was checked for a precursor of Mo, Ru or Hf, on a native oxide, or for any precursor on a layer. The Si₃N₄ slab isn't in its lowest form. The values here count from the slab as it was prepared, unless they say otherwise.", "definitions": "Energies are electronic ones, in eV, with no zero-point term. A binding energy, a top and a reaction energy count from the surface and the molecule apart, and are negative where they lie lower. A reaction's top is its highest saddle, or what stands in for one, and its products may lie higher still. Its barrier is that top above the whole molecule's bound state, as it's given. No barrier was searched between that state and the gas or a path's start, so the desorption barrier is taken as the binding's size. A reaction's values are those of the site where its path was followed, and its product may lie lower at another. A table of the fastest reaction's rates takes each method's own fastest at each temperature. But on a layer each reaction's way in from the gas was followed too, and gives the top where it's the harder step. A layer's loss counts from the intact layer, with any co-reactant apart. It's that of one of the better-held molecules, so a weaker one may go sooner, and the last ones later. A method that has no value for it is given r²SCAN+rVV10's in the fates. Those and the uptakes are a freshly dosed layer's, before any co-reactant. A star marks what is bound to the surface, and ·H a molecule or ligand that has taken up a hydrogen.", "rates": {"about": "Rates are by transition-state theory, from each named method's energies on r²SCAN+rVV10's structures, with a value for each temperature. The spread is the range of the methods' logarithms. rev-vdW-DF2 and optB88-vdW are close kin, so their agreement shows little. Gases are ideal, with their translation, rigid rotation, symmetry number and spin. Calculated vibrations are r²SCAN+rVV10's harmonic ones, of the whole molecule and of the surface's light atoms that it engages. A small imaginary one counts as real, and any under 50 cm⁻¹ is raised to that. Estimated vibrations come from a rule of ours, which turns a gas's rigid motions into soft vibrations and is fitted to calculated ones, so their prefactors are only typical ones. On 919 calculated states, most of them outside that fit, it misses the free energy's thermal part by 12% on average (about 13-fold in a rate at 280 °C), and by far more with bulky ligands, so it's shifted to match a like calculated state where there is one. For a bulky precursor that is bonded or reacting on an insulator's layer, that shift instead comes from fits of ours to how tightly its structure is held, made on about 4,000 calculated states. With each face left out in turn, they miss those states' thermal part by 5% on average (about threefold in a rate at 250 °C). They're less sure in the most crowded states, and at a top that is no saddle. On a conductor's layer the same fits are used, and are less sure, since they were made on insulators. They're corrected there by half of their mean miss on the clean face, for that precursor or else for others. Every site is taken to cover 0.2 nm², to match the calculated one, to ignore its neighbours and to trap each molecule that strikes it while it's empty. Desorption follows from that by detailed balance. “At once” marks a constant over kT/h, about 10¹³ s⁻¹, where this theory fails and no spread is given. A reaction's rate is how fast an unreacted site is converted for good, if that were its only reaction. A product can fall back until its by-product leaves, or until a further step uses it up, which is assumed to take a second. Only the time that a site spends unreacted is counted, so a rate can exceed that step's. A layer's group that leaves as a molecule counts as lost only once it's in the gas. An H atom that splits off an arriving molecule on a metal is assumed not to return. The rate includes the wait for a molecule, so it can't exceed the collisions, and methods that all reach that limit may still differ on the barrier. Tunnelling, other conformers and a weakly bound molecule's free gliding are left out, so the spread isn't the whole error. These are single steps on an ideal face, and not rates of growth.", "celsius": [150, 250, 350], "pressures_Pa": {"precursor": 10, "inhibitor": 100, "co-reactant": 100}}, "surfaces": {"Mo(110)": {"is": "bare Mo(110)", "work_function_eV": {"r²SCAN+rVV10": 4.74}}, "Si₃N₄": {"is": "amorphous Si₃N₄ with 4.3 NH₂ and 4.3 NH per nm²", "note": "This is one patch of 1.2 nm² of one glass, whose sites differ from each other and from other patches'. Its top has tetrahedra that share an edge, which may be unusually reactive.", "slab's_band_edges_from_the_vacuum_eV": {"r²SCAN+rVV10": {"highest_filled": -4.53, "lowest_empty": -0.76}, "HSE06-D3(BJ)": {"highest_filled": -5.15, "lowest_empty": -0.75}}}}, "inhibitor_on_the_clean_surfaces": {"Mo(110)": {"cell": "1.12 nm², 64 atoms before the gas, 3×3 k-points and 510 eV", "doubts": ["Some of these results are doubtful; see the notes after them."], "whole_molecule": {"held_by": "2 bonds between its N and the face's Mo, 2 bonds between its Si and the face's Mo and 2 bonds between its C and the face's Mo", "shortest_distances_Å": {"its N to the face's Mo": 2.25, "its Si to the face's Mo": 2.76, "its C to the face's Mo": 2.63}, "its_most_stretched_bond": "Si–N, by 16%", "bader_charge_of_the_bound_molecule_e": -0.75, "binding_energy_eV": {"r²SCAN+rVV10": -1.84, "rev-vdW-DF2": -1.55, "optB88-vdW": -1.46, "spread": "0.38 eV (21%)"}, "vibrations": "calculated", "desorption": {"log10_prefactor_per_second_at_250_C": 21.4, "log10_rate_constant_per_second": {"r²SCAN+rVV10": [-0.8, 3.5, 6.3], "rev-vdW-DF2": [2.6, 6.2, 8.7], "optB88-vdW": [3.7, 7.1, 9.4], "spread": [4.5, 3.6, 3.1]}}}, "fastest_reaction_by_r²SCAN+rVV10_at_250_C": {"equation": "SiMe₂(NMe₂)₂ → C₆H₁₇N₂Si* + H*, by C–H scission", "doubts": ["Some of these results are doubtful; see the notes after them."], "sort": "scission of one of its C–H bonds", "lengths_at_its_top_Å": {"C–H, parting": 1.44}, "bader_charge_of_the_gas's_atoms_at_its_end_e": -1.15, "barrier_eV": {"r²SCAN+rVV10": 0.31, "rev-vdW-DF2": 0.27, "optB88-vdW": 0.23, "spread": "0.08 eV (26%)"}, "top_eV": {"r²SCAN+rVV10": -1.53, "rev-vdW-DF2": -1.28, "optB88-vdW": -1.23, "spread": "0.30 eV (20%)"}, "reaction_energy_eV": {"r²SCAN+rVV10": -2.79, "rev-vdW-DF2": -2.43, "optB88-vdW": -2.37, "spread": "0.42 eV (15%)"}, "vibrations": "calculated and estimated", "log10_prefactor_per_second_at_250_C": 13.2, "notes_on_the_results": {"doubts": ["Its reaction energy is that of a lower form of the product, to which no way was calculated."]}}, "log10_rate_of_the_fastest_reaction_per_site_per_second": {"r²SCAN+rVV10": [5.3, 5.3, 5.2], "rev-vdW-DF2": [5.3, 5.3, 5.2], "optB88-vdW": [5.3, 5.3, 5.2], "spread": [0.0, 0.0, 0.0]}, "other_reactions": [{"equation": "SiMe₂(NMe₂)₂ → SiMe₂(NMe₂)* + NMe₂*", "doubts": ["Some of these results are doubtful; see the notes after them."], "r²SCAN+rVV10": {"reaction_energy_eV": -2.49}, "notes_on_the_results": {"doubts": ["On its path the molecule comes near its periodic image, so the values include that contact."]}}], "notes_on_the_results": {"doubts": ["The bound molecule comes within 3.0 Å of its periodic image, so its energy includes that contact."]}}, "Si₃N₄": {"cell": "1.16 nm², 105 atoms before the gas, 1×1 k-points and 510 eV", "whole_molecule": {"held_by": "1 hydrogen bond between its N and the face's H", "shortest_distances_Å": {"its N to the face's H": 2.31}, "bader_charge_of_the_bound_molecule_e": 0.0, "binding_energy_eV": {"r²SCAN+rVV10": -0.75, "rev-vdW-DF2": -0.66, "HSE06-D3(BJ)": -0.81, "ωB97M-V": -0.87}, "vibrations": "calculated", "desorption": {"log10_rate_constant_per_second": {"r²SCAN+rVV10": [10.6, 12.0, 13.0], "rev-vdW-DF2": [11.7, 12.9, "at once"], "optB88-vdW": [8.6, 10.4, 11.7], "HSE06-D3(BJ)": [9.9, 11.5, 12.5], "ωB97M-V": [9.2, 11.0, 12.1], "spread": [3.1, 2.5, null]}}}, "fastest_reaction_by_r²SCAN+rVV10_at_250_C": {"equation": "N–H* + SiMe₂(NMe₂)₂ → N–SiMe₂(NMe₂)* + HNMe₂", "sort": "exchange of its NMe₂ with the face's N–H", "lengths_at_its_top_Å": {"N–H, parting": 1.69, "H–N, forming": 1.07, "Si–N, forming": 2.45}, "barrier_eV": {"r²SCAN+rVV10": 1.43, "rev-vdW-DF2": 1.38, "optB88-vdW": 1.43, "HSE06-D3(BJ)": 1.43, "ωB97M-V": 1.49, "spread": "0.11 eV (8%)"}, "top_eV": {"r²SCAN+rVV10": 0.68, "rev-vdW-DF2": 0.72, "optB88-vdW": 0.5, "HSE06-D3(BJ)": 0.61, "ωB97M-V": 0.62, "spread": "0.22 eV (32%)"}, "desorption_barrier_of_the_by_product_eV": {"r²SCAN+rVV10": 0.43, "rev-vdW-DF2": 0.41, "optB88-vdW": 0.52, "ωB97M-V": 0.45}, "vibrations": "calculated", "log10_prefactor_per_second_at_250_C": 11.3}, "log10_rate_of_the_fastest_reaction_per_site_per_second": {"r²SCAN+rVV10": [-10.9, -9.2, -8.0], "rev-vdW-DF2": [-11.4, -9.6, -8.3], "optB88-vdW": [-8.8, -7.5, -6.6], "HSE06-D3(BJ)": [-10.1, -8.6, -7.5], "ωB97M-V": [-10.3, -8.7, -7.6], "spread": [2.6, 2.1, 1.7]}}}, "inhibitor_layers": {"Mo(110)": {"form": "a layer of SiC₆H₁₇N₂ from SiMe₂(NMe₂)₂, held by C–Mo and N–Mo bonds (SiMe₂(NMe₂)₂ → SiC₆H₁₇N₂* + ½ H₂)", "doubts": ["Some of these results are doubtful; see the notes after them."], "molecules_in_the_cell": 3, "molecules_per_nm2": 2.0, "height_Å": 5.6, "bonds_to_the_face": {"C–Mo": {"for_each_molecule": 2.3, "mean_Å": 2.39}, "N–Mo": {"for_each_molecule": 1.7, "mean_Å": 2.5}}, "share_of_the_face_hidden_from_above": 0.94, "widest_opening_from_above_Å": 1.3, "widest_opening_with_one_missing_Å": 5.2, "energy_of_adding_the_first_eV": {"r²SCAN+rVV10": -2.08, "rev-vdW-DF2": -1.85, "optB88-vdW": -1.8, "spread": "0.28 eV (13%)"}, "loss_by_heat": {"equation": "C₆H₁₇N₂Si* → CH₂* + C₅H₁₅N₂Si*", "doubts": ["Only the scission of one of each molecule's Si–C bonds was searched. Its other bonds may part far sooner.", "Some of these results are doubtful; see the notes after them."], "top_eV": {"r²SCAN+rVV10": 0.24, "rev-vdW-DF2": 0.2, "optB88-vdW": 0.29, "spread": "0.09 eV (37%)"}, "reaction_energy_eV": {"r²SCAN+rVV10": -0.36, "rev-vdW-DF2": -0.3, "optB88-vdW": -0.18, "spread": "0.18 eV (50%)"}, "vibrations": "calculated and estimated", "log10_rate_of_crossing_its_top_per_molecule_per_second": {"r²SCAN+rVV10": [10.2, 10.7, 11.1], "rev-vdW-DF2": [10.7, 11.1, 11.4], "optB88-vdW": [9.7, 10.3, 10.7], "spread": [1.0, 0.8, 0.7]}, "notes_on_the_results": {"doubts": ["By r²SCAN+rVV10 at 250 °C its product mostly falls back, so its rate of crossing is an upper limit on its decomposing by this path.", "In C₆H₁₇N₂Si* → CH₂* + C₅H₁₅N₂Si* nothing was followed to the gas. Its products lie where the path ended, which may be far above their lowest places. So the molecule may decompose nearly as fast as it crosses that top."]}}, "notes_on_the_results": {"doubts": ["The program warned of the cell with 4 molecules (density in vacuum)."]}}, "Si₃N₄": {"no_layer": "No layer was built, since by r²SCAN+rVV10 the whole molecule leaves within a second even at 100 °C, and no reaction that was found would leave a lasting product within an hour at 1 kPa and up to 400 °C."}}, "precursor_on_a_full_layer": {"Mo(110)": {"note": "These take the layer as given, though r²SCAN+rVV10 doesn't show it to stay at 150 or 250 or 350 °C.", "cell": "1.54 nm², with 166 atoms in the slab and its layer, 2×2 k-points and a cutoff of 510 eV", "whole_molecule": {"held_by": "no bond or hydrogen bond, going by distances", "shortest_distances_Å": {"its C to an inhibitor's H": 2.6}, "height_of_its_Mo_above_the_undisturbed_layer's_highest_heavy_atom_Å": 2.4, "bader_charge_of_the_bound_molecule_e": -0.01, "binding_energy_eV": {"r²SCAN+rVV10": -0.87, "rev-vdW-DF2": -0.73, "optB88-vdW": -1.08, "spread": "0.35 eV (40%)"}, "vibrations": "estimated", "desorption": {"log10_prefactor_per_second_at_250_C": 18.4, "log10_rate_constant_per_second": {"r²SCAN+rVV10": [9.4, 11.1, 12.3], "rev-vdW-DF2": [11.0, 12.5, "at once"], "optB88-vdW": [6.9, 9.1, 10.6], "spread": [4.1, 3.4, null]}}}, "fastest_reaction_by_r²SCAN+rVV10_at_250_C": {"equation": "Mo(PhEt)₂ → C₁₆H₁₉Mo* + H*, by C–H scission", "doubts": ["Some of these results are doubtful; see the notes after them."], "sort": "scission of one of its C–H bonds", "lengths_at_its_top_Å": {"C–H, parting": 1.57}, "barrier_eV": {"r²SCAN+rVV10": 1.48, "rev-vdW-DF2": 1.53, "optB88-vdW": 1.6, "spread": "0.12 eV (8%)"}, "reaction_energy_eV": {"r²SCAN+rVV10": -0.56, "rev-vdW-DF2": -0.23, "optB88-vdW": -0.5, "spread": "0.33 eV (59%)"}, "vibrations": "estimated", "log10_prefactor_per_second_at_250_C": 12.1, "notes_on_the_results": {"doubts": ["By r²SCAN+rVV10 at 250 °C its H could return within a second, so its rate holds only if that H is carried off.", "The search moved inhibitors by up to 2.4 Å across the face, and the energies include that. No barrier to those moves was calculated, so the layer may block more than this shows."]}}, "log10_rate_of_the_fastest_reaction_per_site_per_second": {"r²SCAN+rVV10": [-7.9, -6.9, -6.1], "rev-vdW-DF2": [-10.2, -8.7, -7.7], "optB88-vdW": [-6.9, -6.1, -5.5], "spread": [3.3, 2.6, 2.2]}, "other_reactions": [{"equation": "[C₆H₁₇N₂Si]* + Mo(PhEt)₂ → [C₆H₁₇N₂Si]Mo(PhEt)* + PhEt, where the inhibitor's group is in square brackets", "doubts": ["Some of these results are doubtful; see the notes after them."], "r²SCAN+rVV10": {"reaction_energy_with_the_by_product_in_the_gas_eV": 2.33}, "notes_on_the_results": {"doubts": ["Its saddle wasn't followed down to the reactants and the products.", "In the learned potential its products didn't keep the equation's bonds while they lay together on the surface, so only their energy apart is given."]}}]}}, "precursor_on_a_layer_with_one_molecule_missing": {"Mo(110)": {"note": "These take the layer as given, though r²SCAN+rVV10 doesn't show it to stay at 150 or 250 or 350 °C.", "cell": "1.54 nm², with 140 atoms in the slab and its layer, 2×2 k-points and a cutoff of 510 eV", "not_searched": ["No further reaction was searched, since in the learned potential the precursor reacts freely with the face itself."], "whole_molecule": {"held_by": "bonding of its Mo to the face's Mo, bonding of its H to the face's Mo and bonding of its C to the face's Mo", "shortest_distances_Å": {"its Mo to the face's Mo": 2.39}, "height_of_its_Mo_above_the_undisturbed_layer's_highest_heavy_atom_Å": -2.8, "bader_charge_of_the_bound_molecule_e": -0.47, "binding_energy_eV": {"r²SCAN+rVV10": -1.88, "rev-vdW-DF2": -1.71, "optB88-vdW": -2.16, "spread": "0.45 eV (24%)"}, "vibrations": "estimated", "desorption": {"log10_prefactor_per_second_at_250_C": 15.4, "log10_rate_constant_per_second": {"r²SCAN+rVV10": [-7.8, -3.4, -0.3], "rev-vdW-DF2": [-5.8, -1.7, 1.1], "optB88-vdW": [-11.1, -6.0, -2.6], "spread": [5.3, 4.3, 3.7]}}}, "fastest_reaction_by_r²SCAN+rVV10_at_250_C": {"equation": "Mo(PhEt)₂ → C₁₆H₁₉Mo* + H*, by C–H scission", "sort": "scission of one of its C–H bonds", "lengths_at_its_top_Å": {"C–H, parting": 1.36}, "barrier_eV": {"r²SCAN+rVV10": 0.03, "rev-vdW-DF2": 0.03, "optB88-vdW": 0.04, "spread": "0.01 eV"}, "top_eV": {"r²SCAN+rVV10": -1.85, "rev-vdW-DF2": -1.68, "optB88-vdW": -2.12, "spread": "0.44 eV (24%)"}, "reaction_energy_eV": {"r²SCAN+rVV10": -2.34, "rev-vdW-DF2": -2.11, "optB88-vdW": -2.6, "spread": "0.49 eV (21%)"}, "vibrations": "estimated"}, "log10_rate_of_the_fastest_reaction_per_site_per_second": {"r²SCAN+rVV10": [4.2, 4.1, 4.1], "rev-vdW-DF2": [4.2, 4.1, 4.1], "optB88-vdW": [4.2, 4.1, 4.1], "spread": [0.0, 0.0, 0.0]}}}}